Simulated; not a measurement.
{"formula": "BaGa2GeSe6", "space_group": "C2/c", "property": "effective masses", "method": {"name": "r²SCAN+rVV10 without spin–orbit coupling or phonons, as the bare bands' conductivity masses, averaged over each edge's carriers at 300 K", "program": "The DFT code and BoltzTraP2 26.3.1", "known_error": "In our tests against HSE06 with spin–orbit coupling, r²SCAN's mean masses were 8% off for the electrons of 12 semiconductors and 13% off for the holes of nine, which were mostly too light."}, "notes": ["A carrier's mass is the harmonic mean over directions.", "The distance to the next band is the least at one k-point, among the states within 0.1 eV of the edge.", "Coordinates of k are in the reciprocal axes of the conventional cell.", "The remaining notes are on the crystal's structure and ground state.", "The gap in r²SCAN+rVV10 is typically 20 to 30% too narrow, by our tests."], "structure": {"cell": {"a": 12.826, "b": 14.034, "c": 7.192, "beta": 114.23}, "sites": [["Ba", "4e", 0, 0.1571, 0.25], ["Ga", "8f", 0.2408, 0.0817, 0.8518], ["Ge", "4e", 0, 0.699, 0.25], ["Se", "8f", 0.0632, 0.3846, 0.0635], ["Se", "8f", 0.1539, 0.0281, 0.0666], ["Se", "8f", 0.1595, 0.2355, 0.7079]], "relaxed_in": "r²SCAN+rVV10", "starting_structure": "a calculated one from the Alexandria database"}, "values": {"electron_mass_mₑ": 0.84, "electron_masses_by_direction_mₑ": {"at 2° from [10−1]": 0.48, "at 21° from the normal to the ab plane": 1.0, "along b": 2.0}, "electron_density_of_states_mass_mₑ": 1.1, "effective_density_of_conduction_states_at_300_K_per_cm3": 2.7e+19, "conduction_bottom_at": "zone-boundary point k = (0, 1, 0)", "distance_to_the_next_conduction_band_eV": 0.41, "hole_mass_mₑ": 1.2, "hole_masses_by_direction_mₑ": {"at 2° from the normal to the bc plane": 0.81, "along b": 0.95, "at 2° from c": 7.3}, "hole_density_of_states_mass_mₑ": 1.7, "effective_density_of_valence_states_at_300_K_per_cm3": 5.7e+19, "valence_top_at": "zone-boundary point k = (0, 1, 0)", "distance_to_the_next_valence_band_eV": 0.19}, "ground_state": {"method": "r²SCAN+rVV10", "program": "dft", "energy_above_hull_meV_per_atom": 98, "magnetic_order": "none"}, "notes_on_the_results": {"notes": ["The remaining notes are on the crystal's structure and ground state.", "The crystal lies 98 meV per atom above another structure of this formula, one from the Materials Project in space group P1."]}, "run_times": {"this_property": ["r²SCAN+rVV10 single point with band energies, 6 runs (20 atoms, 18 k-points): from 22 s (bands at 32 k-points) to 93 s (bands at 320 k-points) on 16 vCPUs (Intel Xeon), summing to 6.4 min.", "BoltzTraP2, band interpolation and Boltzmann transport (20 atoms, 7 bands, 607 irreducible k-points): 11 s on 4 vCPUs (AMD EPYC).", "Together these used 1.7 vCPU-hours."]}}